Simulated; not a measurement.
{"formula": "TaNi7P2", "space_group": "I4/mmm", "property": "plasma frequency and Fermi velocity", "method": {"name": "r²SCAN", "program": "The DFT code and BoltzTraP2 26.3.1", "known_error": "In our tests on 28 metals, its plasma frequencies missed the measured ones by 13% in the median and were mostly too high, most of all in the magnets Fe and FeSn, at 1.7 and 2.6 times the measured."}, "notes": ["BoltzTraP2 interpolated the bands from 1183 irreducible k-points. The sums over the Fermi surface are at 300 K, without spin–orbit coupling. The plasma frequency is Drude's, unscreened. All electrons are taken to have one mean free path λ, which isn't calculated. Correlations that make electrons heavier are left out."], "values": {"plasma_frequency_eV": 3.38, "rms_fermi_velocity_1e5_m_per_s": 2.52, "resistivity_times_mean_free_path_1e-16_ohm_m2": 13.6, "lowest_plasma_frequency_eV": 2.31, "highest_plasma_frequency_eV": 3.81, "resistivity_times_mean_free_path_along_best_axis_1e-16_ohm_m2": 10.7, "resistivity_times_mean_free_path_along_worst_axis_1e-16_ohm_m2": 31.2}, "structure": {"cell": {"a": 3.674, "c": 17.564}, "sites": [["Ta", "2a", 0, 0, 0], ["Ni", "2b", 0, 0, 0.5], ["Ni", "4d", 0, 0.5, 0.25], ["Ni", "8g", 0, 0.5, 0.1029], ["P", "4e", 0, 0, 0.3227]], "relaxed_in": "r²SCAN", "starting_structure": "a calculated one from the Alexandria database"}, "ground_state": {"method": "r²SCAN", "program": "dft", "energy_above_hull_meV_per_atom": 33, "magnetic_order": "none"}, "notes_on_the_results": {"notes": ["The plasma frequency is 3.81 eV in the ab plane and 2.31 along c, with a root mean square of 3.38. On their own k-mesh, these sums have 0.82 states per eV and atom at the Fermi level.", "The resistivity times λ is 10.7 × 10⁻¹⁶ Ω m² in the ab plane and 31.2 along c, with a harmonic mean of 13.6."]}, "run_times": {"this_property": ["r²SCAN single point with band energies (10 atoms, 512 k-points, bands at 72 k-points): 18 s on 4 vCPUs (AMD EPYC).", "r²SCAN single point with band energies, 7 runs (10 atoms, 512 k-points): from 10 s (bands at 180 k-points) to 22 s (bands at 591 k-points) on 16 vCPUs (AMD EPYC), summing to 1.9 min.", "BoltzTraP2, band interpolation and Boltzmann transport, 4 runs (10 atoms, 8 bands): from 6 s (72 irreducible k-points) to 16 s (1,183 irreducible k-points) on 4 vCPUs (Intel Xeon), summing to 35 s.", "Together these used 33 vCPU-minutes."]}}